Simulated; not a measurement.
{"series": "XPS shifts: perfect cells of amorphous In–Ga–Zn oxide (In:Ga:Zn = 10:1:1)", "what_changes": "the cell, or the atom", "about": "These values are gathered from the members' own records, and the series may have further members that aren't given here. A pair of members is compared in the methods that have both. The methods disagree on it if two put it in opposite orders, each by more than any stated margin, and it's otherwise too close to tell if one is within that margin. Signs are counted likewise. A percentage is null where the mean size is within the margin. Agreement between methods doesn't show that they're right.", "quantities": [{"quantity": "the binding energy of O 1s less In 3d's, less the same in crystalline In₂O₃, in eV", "methods_and_checks": ["Plane-wave PAW DFT in VASP 6.6.1, with the potentials In_d, Ga_d_GW, Zn, O and H, at 450 eV, in a periodic amorphous cell of about 72 metal atoms, made self-consistent at the one k-point (¼, ¼, ¼). Each run begins with a rough one in PBEsol, which in a charged cell gives a BRMIX warning, as it starts from neutral atoms. Every run is a single point at a structure that r²SCAN relaxed in our DFT code, in a cell that a learned potential had quenched. r²SCAN and LAK are meta-GGAs, and HSE06 is a screened hybrid. A shift is a core electron's binding energy, as XPS sees it, less its element's mean in the perfect cell. An initial-state shift has no hole, and is that of the depth of r²SCAN's 1s level, for the metals too. A shift with the hole comes from the cost in total energy of taking an electron from one atom's O 1s, In 3d, Ga 2p or Zn 2p shell and out of the cell, while the valence electrons relax, without spin, and the atoms and the other core electrons are held. That cost less the 1s level's depth is set against its mean over eight O, or two atoms of that metal, drawn at random from the perfect cell, and the difference is added to the initial-state shift. So a cell's drawn atoms of one element have the same mean shift in every method, and the methods' agreement on the metals is partly by construction. The crystals were relaxed in r²SCAN in VASP, and then run likewise. In, Ga and Zn count as bonded to O within 2.65, 2.35 and 2.5 Å, and to H within 2.45, 2.2 and 2.25, and H to O within 1.3. An initial-state shift can have the wrong sign beside a defect: in our first 450 or so defects, r²SCAN's hole added 0.4 to 1.0 eV at a hydroxyl, and took 0.3 to 1.0 eV from a metal with trapped electrons, 0.2 ± 0.1 from a hydride's metal and 0.1 ± 0.2 from an O beside a vacancy. Beside a charged defect that was alone, with no free carriers, the shifts would be roughly 0.2 eV higher for each positive charge and lower for each negative one, which can be 100% of them, and that isn't added. The few drawn atoms leave the zero of the shifts with a hole unsure by about 0.04 eV, or 8% of a shift of 0.5 eV. In five defects' cells, a cutoff of 600 eV or four k-points moved r²SCAN's shifts by at most 0.01 eV, or 2% of their mean size. Between gases, such shifts were within about 5% of those of PySCF with all electrons, though each metal had only two or three gases. No larger cell was tried, and no second code has repeated a film. Against hydroxyls' measured O 1s shifts in eight crystalline hydroxides and oxyhydroxides, r²SCAN's were 14% (0.16 eV) off on average, mostly too small, which passes our bar of 25%. LAK's and HSE06's were 12% off. In amorphous InGaZnO₄, ZnGa₂O₄ and ZnAl₂O₄, seven separations of O 1s from a metal's line, less the same in that metal's own oxide, were 92% (0.23 eV) off in r²SCAN, which misses that bar, though the sources themselves scatter by 0.1 to 0.3 eV. The shifts of metal–metal bonds in GaSe and InSe had the right sign and were 33% too small, but are too few for a test. No shift at a vacancy or a hydride was checked."], "members": [{"member": "cell 1", "r²SCAN": -0.03, "LAK": -0.02, "HSE06": -0.06}, {"member": "cell 2", "r²SCAN": -0.14, "LAK": -0.14, "HSE06": -0.17}, {"member": "cell 3", "r²SCAN": -0.07, "LAK": -0.07, "HSE06": -0.08}, {"member": "cell 4", "r²SCAN": -0.16, "LAK": -0.15, "HSE06": -0.18}, {"member": "cell 5", "r²SCAN": -0.14, "LAK": -0.12, "HSE06": -0.14}, {"member": "cell 6", "r²SCAN": -0.07, "LAK": -0.08, "HSE06": -0.07}, {"member": "cell 7", "r²SCAN": -0.01, "LAK": -0.02, "HSE06": -0.03}], "agreement": {"margin": 0.05, "all methods": {"on_each_member's_sign": {"agree": 5, "disagree": 0, "too_close_to_tell": 2}, "on_each_pair's_order": {"agree": 10, "disagree": 0, "too_close_to_tell": 11}}, "LAK against r²SCAN": {"on_each_member's_sign": {"agree": 5, "disagree": 0, "too_close_to_tell": 2}, "on_each_pair's_order": {"agree": 11, "disagree": 0, "too_close_to_tell": 10}, "mean_difference": 0.00286, "mean_absolute_difference_as_percent_of_the_mean_size": 9.7, "mean_absolute_difference_in_changes_between_members_as_percent_of_their_mean_size": 18.9}, "HSE06 against r²SCAN": {"on_each_member's_sign": {"agree": 5, "disagree": 0, "too_close_to_tell": 2}, "on_each_pair's_order": {"agree": 12, "disagree": 0, "too_close_to_tell": 9}, "mean_difference": -0.0157, "mean_absolute_difference_as_percent_of_the_mean_size": 17.7, "mean_absolute_difference_in_changes_between_members_as_percent_of_their_mean_size": 21.6}}}, {"quantity": "the binding energy of O 1s less Ga 2p's, less the same in crystalline β-Ga₂O₃, in eV", "methods_and_checks": ["Plane-wave PAW DFT in VASP 6.6.1, with the potentials In_d, Ga_d_GW, Zn, O and H, at 450 eV, in a periodic amorphous cell of about 72 metal atoms, made self-consistent at the one k-point (¼, ¼, ¼). Each run begins with a rough one in PBEsol, which in a charged cell gives a BRMIX warning, as it starts from neutral atoms. Every run is a single point at a structure that r²SCAN relaxed in our DFT code, in a cell that a learned potential had quenched. r²SCAN and LAK are meta-GGAs, and HSE06 is a screened hybrid. A shift is a core electron's binding energy, as XPS sees it, less its element's mean in the perfect cell. An initial-state shift has no hole, and is that of the depth of r²SCAN's 1s level, for the metals too. A shift with the hole comes from the cost in total energy of taking an electron from one atom's O 1s, In 3d, Ga 2p or Zn 2p shell and out of the cell, while the valence electrons relax, without spin, and the atoms and the other core electrons are held. That cost less the 1s level's depth is set against its mean over eight O, or two atoms of that metal, drawn at random from the perfect cell, and the difference is added to the initial-state shift. So a cell's drawn atoms of one element have the same mean shift in every method, and the methods' agreement on the metals is partly by construction. The crystals were relaxed in r²SCAN in VASP, and then run likewise. In, Ga and Zn count as bonded to O within 2.65, 2.35 and 2.5 Å, and to H within 2.45, 2.2 and 2.25, and H to O within 1.3. An initial-state shift can have the wrong sign beside a defect: in our first 450 or so defects, r²SCAN's hole added 0.4 to 1.0 eV at a hydroxyl, and took 0.3 to 1.0 eV from a metal with trapped electrons, 0.2 ± 0.1 from a hydride's metal and 0.1 ± 0.2 from an O beside a vacancy. Beside a charged defect that was alone, with no free carriers, the shifts would be roughly 0.2 eV higher for each positive charge and lower for each negative one, which can be 100% of them, and that isn't added. The few drawn atoms leave the zero of the shifts with a hole unsure by about 0.04 eV, or 8% of a shift of 0.5 eV. In five defects' cells, a cutoff of 600 eV or four k-points moved r²SCAN's shifts by at most 0.01 eV, or 2% of their mean size. Between gases, such shifts were within about 5% of those of PySCF with all electrons, though each metal had only two or three gases. No larger cell was tried, and no second code has repeated a film. Against hydroxyls' measured O 1s shifts in eight crystalline hydroxides and oxyhydroxides, r²SCAN's were 14% (0.16 eV) off on average, mostly too small, which passes our bar of 25%. LAK's and HSE06's were 12% off. In amorphous InGaZnO₄, ZnGa₂O₄ and ZnAl₂O₄, seven separations of O 1s from a metal's line, less the same in that metal's own oxide, were 92% (0.23 eV) off in r²SCAN, which misses that bar, though the sources themselves scatter by 0.1 to 0.3 eV. The shifts of metal–metal bonds in GaSe and InSe had the right sign and were 33% too small, but are too few for a test. No shift at a vacancy or a hydride was checked."], "members": [{"member": "cell 1", "r²SCAN": -0.48, "LAK": -0.47, "HSE06": -0.48}, {"member": "cell 2", "r²SCAN": -0.54, "LAK": -0.52, "HSE06": -0.54}, {"member": "cell 3", "r²SCAN": -0.34, "LAK": -0.33, "HSE06": -0.32}, {"member": "cell 4", "r²SCAN": -0.4, "LAK": -0.38, "HSE06": -0.39}, {"member": "cell 5", "r²SCAN": -0.54, "LAK": -0.5, "HSE06": -0.52}, {"member": "cell 6", "r²SCAN": -0.58, "LAK": -0.56, "HSE06": -0.54}, {"member": "cell 7", "r²SCAN": -0.4, "LAK": -0.36, "HSE06": -0.39}], "agreement": {"margin": 0.05, "all methods": {"on_each_member's_sign": {"agree": 7, "disagree": 0}, "on_each_pair's_order": {"agree": 13, "disagree": 0, "too_close_to_tell": 8}}, "LAK against r²SCAN": {"on_each_member's_sign": {"agree": 7, "disagree": 0}, "on_each_pair's_order": {"agree": 13, "disagree": 0, "too_close_to_tell": 8}, "mean_difference": 0.0229, "mean_absolute_difference_as_percent_of_the_mean_size": 4.9, "mean_absolute_difference_in_changes_between_members_as_percent_of_their_mean_size": 13.2}, "HSE06 against r²SCAN": {"on_each_member's_sign": {"agree": 7, "disagree": 0}, "on_each_pair's_order": {"agree": 16, "disagree": 0, "too_close_to_tell": 5}, "mean_difference": 0.0143, "mean_absolute_difference_as_percent_of_the_mean_size": 3.0, "mean_absolute_difference_in_changes_between_members_as_percent_of_their_mean_size": 14.9}}}, {"quantity": "the binding energy of O 1s less Zn 2p's, less the same in crystalline ZnO, in eV", "methods_and_checks": ["Plane-wave PAW DFT in VASP 6.6.1, with the potentials In_d, Ga_d_GW, Zn, O and H, at 450 eV, in a periodic amorphous cell of about 72 metal atoms, made self-consistent at the one k-point (¼, ¼, ¼). Each run begins with a rough one in PBEsol, which in a charged cell gives a BRMIX warning, as it starts from neutral atoms. Every run is a single point at a structure that r²SCAN relaxed in our DFT code, in a cell that a learned potential had quenched. r²SCAN and LAK are meta-GGAs, and HSE06 is a screened hybrid. A shift is a core electron's binding energy, as XPS sees it, less its element's mean in the perfect cell. An initial-state shift has no hole, and is that of the depth of r²SCAN's 1s level, for the metals too. A shift with the hole comes from the cost in total energy of taking an electron from one atom's O 1s, In 3d, Ga 2p or Zn 2p shell and out of the cell, while the valence electrons relax, without spin, and the atoms and the other core electrons are held. That cost less the 1s level's depth is set against its mean over eight O, or two atoms of that metal, drawn at random from the perfect cell, and the difference is added to the initial-state shift. So a cell's drawn atoms of one element have the same mean shift in every method, and the methods' agreement on the metals is partly by construction. The crystals were relaxed in r²SCAN in VASP, and then run likewise. In, Ga and Zn count as bonded to O within 2.65, 2.35 and 2.5 Å, and to H within 2.45, 2.2 and 2.25, and H to O within 1.3. An initial-state shift can have the wrong sign beside a defect: in our first 450 or so defects, r²SCAN's hole added 0.4 to 1.0 eV at a hydroxyl, and took 0.3 to 1.0 eV from a metal with trapped electrons, 0.2 ± 0.1 from a hydride's metal and 0.1 ± 0.2 from an O beside a vacancy. Beside a charged defect that was alone, with no free carriers, the shifts would be roughly 0.2 eV higher for each positive charge and lower for each negative one, which can be 100% of them, and that isn't added. The few drawn atoms leave the zero of the shifts with a hole unsure by about 0.04 eV, or 8% of a shift of 0.5 eV. In five defects' cells, a cutoff of 600 eV or four k-points moved r²SCAN's shifts by at most 0.01 eV, or 2% of their mean size. Between gases, such shifts were within about 5% of those of PySCF with all electrons, though each metal had only two or three gases. No larger cell was tried, and no second code has repeated a film. Against hydroxyls' measured O 1s shifts in eight crystalline hydroxides and oxyhydroxides, r²SCAN's were 14% (0.16 eV) off on average, mostly too small, which passes our bar of 25%. LAK's and HSE06's were 12% off. In amorphous InGaZnO₄, ZnGa₂O₄ and ZnAl₂O₄, seven separations of O 1s from a metal's line, less the same in that metal's own oxide, were 92% (0.23 eV) off in r²SCAN, which misses that bar, though the sources themselves scatter by 0.1 to 0.3 eV. The shifts of metal–metal bonds in GaSe and InSe had the right sign and were 33% too small, but are too few for a test. No shift at a vacancy or a hydride was checked."], "members": [{"member": "cell 1", "r²SCAN": -0.57, "LAK": -0.52, "HSE06": -0.49}, {"member": "cell 2", "r²SCAN": -0.63, "LAK": -0.64, "HSE06": -0.58}, {"member": "cell 3", "r²SCAN": -0.34, "LAK": -0.31, "HSE06": -0.29}, {"member": "cell 4", "r²SCAN": -0.61, "LAK": -0.58, "HSE06": -0.55}, {"member": "cell 5", "r²SCAN": -0.48, "LAK": -0.45, "HSE06": -0.4}, {"member": "cell 6", "r²SCAN": -0.52, "LAK": -0.47, "HSE06": -0.44}, {"member": "cell 7", "r²SCAN": -0.68, "LAK": -0.63, "HSE06": -0.65}], "agreement": {"margin": 0.05, "all methods": {"on_each_member's_sign": {"agree": 7, "disagree": 0}, "on_each_pair's_order": {"agree": 15, "disagree": 0, "too_close_to_tell": 6}}, "LAK against r²SCAN": {"on_each_member's_sign": {"agree": 7, "disagree": 0}, "on_each_pair's_order": {"agree": 15, "disagree": 0, "too_close_to_tell": 6}, "mean_difference": 0.0329, "mean_absolute_difference_as_percent_of_the_mean_size": 6.5, "mean_absolute_difference_in_changes_between_members_as_percent_of_their_mean_size": 17.0}, "HSE06 against r²SCAN": {"on_each_member's_sign": {"agree": 7, "disagree": 0}, "on_each_pair's_order": {"agree": 16, "disagree": 0, "too_close_to_tell": 5}, "mean_difference": 0.0614, "mean_absolute_difference_as_percent_of_the_mean_size": 11.2, "mean_absolute_difference_in_changes_between_members_as_percent_of_their_mean_size": 17.0}}}, {"quantity": "the Ga 2p shift of an atom drawn at random, with the hole, in eV", "methods_and_checks": ["Plane-wave PAW DFT in VASP 6.6.1, with the potentials In_d, Ga_d_GW, Zn, O and H, at 450 eV, in a periodic amorphous cell of about 72 metal atoms, made self-consistent at the one k-point (¼, ¼, ¼). Each run begins with a rough one in PBEsol, which in a charged cell gives a BRMIX warning, as it starts from neutral atoms. Every run is a single point at a structure that r²SCAN relaxed in our DFT code, in a cell that a learned potential had quenched. r²SCAN and LAK are meta-GGAs, and HSE06 is a screened hybrid. A shift is a core electron's binding energy, as XPS sees it, less its element's mean in the perfect cell. An initial-state shift has no hole, and is that of the depth of r²SCAN's 1s level, for the metals too. A shift with the hole comes from the cost in total energy of taking an electron from one atom's O 1s, In 3d, Ga 2p or Zn 2p shell and out of the cell, while the valence electrons relax, without spin, and the atoms and the other core electrons are held. That cost less the 1s level's depth is set against its mean over eight O, or two atoms of that metal, drawn at random from the perfect cell, and the difference is added to the initial-state shift. So a cell's drawn atoms of one element have the same mean shift in every method, and the methods' agreement on the metals is partly by construction. The crystals were relaxed in r²SCAN in VASP, and then run likewise. In, Ga and Zn count as bonded to O within 2.65, 2.35 and 2.5 Å, and to H within 2.45, 2.2 and 2.25, and H to O within 1.3. An initial-state shift can have the wrong sign beside a defect: in our first 450 or so defects, r²SCAN's hole added 0.4 to 1.0 eV at a hydroxyl, and took 0.3 to 1.0 eV from a metal with trapped electrons, 0.2 ± 0.1 from a hydride's metal and 0.1 ± 0.2 from an O beside a vacancy. Beside a charged defect that was alone, with no free carriers, the shifts would be roughly 0.2 eV higher for each positive charge and lower for each negative one, which can be 100% of them, and that isn't added. The few drawn atoms leave the zero of the shifts with a hole unsure by about 0.04 eV, or 8% of a shift of 0.5 eV. In five defects' cells, a cutoff of 600 eV or four k-points moved r²SCAN's shifts by at most 0.01 eV, or 2% of their mean size. Between gases, such shifts were within about 5% of those of PySCF with all electrons, though each metal had only two or three gases. No larger cell was tried, and no second code has repeated a film. Against hydroxyls' measured O 1s shifts in eight crystalline hydroxides and oxyhydroxides, r²SCAN's were 14% (0.16 eV) off on average, mostly too small, which passes our bar of 25%. LAK's and HSE06's were 12% off. In amorphous InGaZnO₄, ZnGa₂O₄ and ZnAl₂O₄, seven separations of O 1s from a metal's line, less the same in that metal's own oxide, were 92% (0.23 eV) off in r²SCAN, which misses that bar, though the sources themselves scatter by 0.1 to 0.3 eV. The shifts of metal–metal bonds in GaSe and InSe had the right sign and were 33% too small, but are too few for a test. No shift at a vacancy or a hydride was checked."], "members": [{"member": "cell 1, Ga 62 (4 O)", "r²SCAN": 0.45, "LAK": 0.43, "HSE06": 0.46}, {"member": "cell 1, Ga 64 (5 O)", "r²SCAN": -0.02, "LAK": 0.0, "HSE06": -0.03}, {"member": "cell 2, Ga 61 (5 O)", "r²SCAN": -0.01, "LAK": 0.02, "HSE06": -0.02}, {"member": "cell 2, Ga 65 (4 O)", "r²SCAN": -0.08, "LAK": -0.11, "HSE06": -0.08}, {"member": "cell 3, Ga 64 (4 O)", "r²SCAN": 0.08, "LAK": 0.07, "HSE06": 0.08}, {"member": "cell 3, Ga 65 (5 O)", "r²SCAN": 0.02, "LAK": 0.03, "HSE06": 0.02}, {"member": "cell 4, Ga 62 (5 O)", "r²SCAN": 0.04, "LAK": 0.06, "HSE06": 0.03}, {"member": "cell 4, Ga 65 (4 O)", "r²SCAN": 0.32, "LAK": 0.3, "HSE06": 0.33}, {"member": "cell 5, Ga 60 (4 O)", "r²SCAN": 0.06, "LAK": 0.08, "HSE06": 0.07}, {"member": "cell 5, Ga 65 (4 O)", "r²SCAN": -0.33, "LAK": -0.35, "HSE06": -0.34}, {"member": "cell 6, Ga 61 (4 O)", "r²SCAN": -0.23, "LAK": -0.27, "HSE06": -0.23}, {"member": "cell 6, Ga 63 (5 O)", "r²SCAN": -0.01, "LAK": 0.03, "HSE06": -0.01}, {"member": "cell 7, Ga 60 (4 O)", "r²SCAN": 0.13, "LAK": 0.15, "HSE06": 0.14}, {"member": "cell 7, Ga 61 (4 O)", "r²SCAN": -0.11, "LAK": -0.12, "HSE06": -0.12}], "agreement": {"margin": 0.05, "all methods": {"on_each_member's_sign": {"agree": 9, "disagree": 0, "too_close_to_tell": 5}, "on_each_pair's_order": {"agree": 71, "disagree": 0, "too_close_to_tell": 20}}, "LAK against r²SCAN": {"on_each_member's_sign": {"agree": 9, "disagree": 0, "too_close_to_tell": 5}, "on_each_pair's_order": {"agree": 72, "disagree": 0, "too_close_to_tell": 19}, "mean_difference": 0.000714, "mean_absolute_difference_as_percent_of_the_mean_size": 16.4, "mean_absolute_difference_in_changes_between_members_as_percent_of_their_mean_size": 13.2}, "HSE06 against r²SCAN": {"on_each_member's_sign": {"agree": 9, "disagree": 0, "too_close_to_tell": 5}, "on_each_pair's_order": {"agree": 75, "disagree": 0, "too_close_to_tell": 16}, "mean_difference": -0.000714, "mean_absolute_difference_as_percent_of_the_mean_size": 4.8, "mean_absolute_difference_in_changes_between_members_as_percent_of_their_mean_size": 4.2}}}, {"quantity": "the In 3d shift of an atom drawn at random, with the hole, in eV", "methods_and_checks": ["Plane-wave PAW DFT in VASP 6.6.1, with the potentials In_d, Ga_d_GW, Zn, O and H, at 450 eV, in a periodic amorphous cell of about 72 metal atoms, made self-consistent at the one k-point (¼, ¼, ¼). Each run begins with a rough one in PBEsol, which in a charged cell gives a BRMIX warning, as it starts from neutral atoms. Every run is a single point at a structure that r²SCAN relaxed in our DFT code, in a cell that a learned potential had quenched. r²SCAN and LAK are meta-GGAs, and HSE06 is a screened hybrid. A shift is a core electron's binding energy, as XPS sees it, less its element's mean in the perfect cell. An initial-state shift has no hole, and is that of the depth of r²SCAN's 1s level, for the metals too. A shift with the hole comes from the cost in total energy of taking an electron from one atom's O 1s, In 3d, Ga 2p or Zn 2p shell and out of the cell, while the valence electrons relax, without spin, and the atoms and the other core electrons are held. That cost less the 1s level's depth is set against its mean over eight O, or two atoms of that metal, drawn at random from the perfect cell, and the difference is added to the initial-state shift. So a cell's drawn atoms of one element have the same mean shift in every method, and the methods' agreement on the metals is partly by construction. The crystals were relaxed in r²SCAN in VASP, and then run likewise. In, Ga and Zn count as bonded to O within 2.65, 2.35 and 2.5 Å, and to H within 2.45, 2.2 and 2.25, and H to O within 1.3. An initial-state shift can have the wrong sign beside a defect: in our first 450 or so defects, r²SCAN's hole added 0.4 to 1.0 eV at a hydroxyl, and took 0.3 to 1.0 eV from a metal with trapped electrons, 0.2 ± 0.1 from a hydride's metal and 0.1 ± 0.2 from an O beside a vacancy. Beside a charged defect that was alone, with no free carriers, the shifts would be roughly 0.2 eV higher for each positive charge and lower for each negative one, which can be 100% of them, and that isn't added. The few drawn atoms leave the zero of the shifts with a hole unsure by about 0.04 eV, or 8% of a shift of 0.5 eV. In five defects' cells, a cutoff of 600 eV or four k-points moved r²SCAN's shifts by at most 0.01 eV, or 2% of their mean size. Between gases, such shifts were within about 5% of those of PySCF with all electrons, though each metal had only two or three gases. No larger cell was tried, and no second code has repeated a film. Against hydroxyls' measured O 1s shifts in eight crystalline hydroxides and oxyhydroxides, r²SCAN's were 14% (0.16 eV) off on average, mostly too small, which passes our bar of 25%. LAK's and HSE06's were 12% off. In amorphous InGaZnO₄, ZnGa₂O₄ and ZnAl₂O₄, seven separations of O 1s from a metal's line, less the same in that metal's own oxide, were 92% (0.23 eV) off in r²SCAN, which misses that bar, though the sources themselves scatter by 0.1 to 0.3 eV. The shifts of metal–metal bonds in GaSe and InSe had the right sign and were 33% too small, but are too few for a test. No shift at a vacancy or a hydride was checked."], "members": [{"member": "cell 1, In 41 (5 O)", "r²SCAN": 0.07, "LAK": 0.06, "HSE06": 0.06}, {"member": "cell 1, In 59 (5 O)", "r²SCAN": 0.32, "LAK": 0.32, "HSE06": 0.32}, {"member": "cell 2, In 33 (5 O)", "r²SCAN": 0.25, "LAK": 0.24, "HSE06": 0.26}, {"member": "cell 2, In 6 (6 O)", "r²SCAN": 0.16, "LAK": 0.17, "HSE06": 0.15}, {"member": "cell 3, In 17 (6 O)", "r²SCAN": 0.02, "LAK": 0.03, "HSE06": 0.03}, {"member": "cell 3, In 19 (6 O)", "r²SCAN": -0.15, "LAK": -0.16, "HSE06": -0.15}, {"member": "cell 4, In 50 (6 O)", "r²SCAN": -0.13, "LAK": -0.11, "HSE06": -0.15}, {"member": "cell 4, In 57 (5 O)", "r²SCAN": -0.1, "LAK": -0.12, "HSE06": -0.08}, {"member": "cell 5, In 15 (6 O)", "r²SCAN": -0.27, "LAK": -0.27, "HSE06": -0.28}, {"member": "cell 5, In 38 (5 O)", "r²SCAN": -0.05, "LAK": -0.05, "HSE06": -0.04}, {"member": "cell 6, In 24 (5 O)", "r²SCAN": 0.17, "LAK": 0.17, "HSE06": 0.17}, {"member": "cell 6, In 43 (6 O)", "r²SCAN": 0.14, "LAK": 0.14, "HSE06": 0.15}, {"member": "cell 7, In 26 (6 O)", "r²SCAN": 0.2, "LAK": 0.2, "HSE06": 0.2}, {"member": "cell 7, In 40 (6 O)", "r²SCAN": 0.13, "LAK": 0.14, "HSE06": 0.13}], "agreement": {"margin": 0.05, "all methods": {"on_each_member's_sign": {"agree": 12, "disagree": 0, "too_close_to_tell": 2}, "on_each_pair's_order": {"agree": 76, "disagree": 0, "too_close_to_tell": 15}}, "LAK against r²SCAN": {"on_each_member's_sign": {"agree": 12, "disagree": 0, "too_close_to_tell": 2}, "on_each_pair's_order": {"agree": 77, "disagree": 0, "too_close_to_tell": 14}, "mean_difference": 0.0, "mean_absolute_difference_as_percent_of_the_mean_size": 4.6, "mean_absolute_difference_in_changes_between_members_as_percent_of_their_mean_size": 5.8}, "HSE06 against r²SCAN": {"on_each_member's_sign": {"agree": 12, "disagree": 0, "too_close_to_tell": 2}, "on_each_pair's_order": {"agree": 76, "disagree": 0, "too_close_to_tell": 15}, "mean_difference": 0.000714, "mean_absolute_difference_as_percent_of_the_mean_size": 5.1, "mean_absolute_difference_in_changes_between_members_as_percent_of_their_mean_size": 6.0}}}, {"quantity": "the O 1s shift of an atom drawn at random, with the hole, in eV", "methods_and_checks": ["Plane-wave PAW DFT in VASP 6.6.1, with the potentials In_d, Ga_d_GW, Zn, O and H, at 450 eV, in a periodic amorphous cell of about 72 metal atoms, made self-consistent at the one k-point (¼, ¼, ¼). Each run begins with a rough one in PBEsol, which in a charged cell gives a BRMIX warning, as it starts from neutral atoms. Every run is a single point at a structure that r²SCAN relaxed in our DFT code, in a cell that a learned potential had quenched. r²SCAN and LAK are meta-GGAs, and HSE06 is a screened hybrid. A shift is a core electron's binding energy, as XPS sees it, less its element's mean in the perfect cell. An initial-state shift has no hole, and is that of the depth of r²SCAN's 1s level, for the metals too. A shift with the hole comes from the cost in total energy of taking an electron from one atom's O 1s, In 3d, Ga 2p or Zn 2p shell and out of the cell, while the valence electrons relax, without spin, and the atoms and the other core electrons are held. That cost less the 1s level's depth is set against its mean over eight O, or two atoms of that metal, drawn at random from the perfect cell, and the difference is added to the initial-state shift. So a cell's drawn atoms of one element have the same mean shift in every method, and the methods' agreement on the metals is partly by construction. The crystals were relaxed in r²SCAN in VASP, and then run likewise. In, Ga and Zn count as bonded to O within 2.65, 2.35 and 2.5 Å, and to H within 2.45, 2.2 and 2.25, and H to O within 1.3. An initial-state shift can have the wrong sign beside a defect: in our first 450 or so defects, r²SCAN's hole added 0.4 to 1.0 eV at a hydroxyl, and took 0.3 to 1.0 eV from a metal with trapped electrons, 0.2 ± 0.1 from a hydride's metal and 0.1 ± 0.2 from an O beside a vacancy. Beside a charged defect that was alone, with no free carriers, the shifts would be roughly 0.2 eV higher for each positive charge and lower for each negative one, which can be 100% of them, and that isn't added. The few drawn atoms leave the zero of the shifts with a hole unsure by about 0.04 eV, or 8% of a shift of 0.5 eV. In five defects' cells, a cutoff of 600 eV or four k-points moved r²SCAN's shifts by at most 0.01 eV, or 2% of their mean size. Between gases, such shifts were within about 5% of those of PySCF with all electrons, though each metal had only two or three gases. No larger cell was tried, and no second code has repeated a film. Against hydroxyls' measured O 1s shifts in eight crystalline hydroxides and oxyhydroxides, r²SCAN's were 14% (0.16 eV) off on average, mostly too small, which passes our bar of 25%. LAK's and HSE06's were 12% off. In amorphous InGaZnO₄, ZnGa₂O₄ and ZnAl₂O₄, seven separations of O 1s from a metal's line, less the same in that metal's own oxide, were 92% (0.23 eV) off in r²SCAN, which misses that bar, though the sources themselves scatter by 0.1 to 0.3 eV. The shifts of metal–metal bonds in GaSe and InSe had the right sign and were 33% too small, but are too few for a test. No shift at a vacancy or a hydride was checked."], "members": [{"member": "cell 1, O 105 (In3Ga)", "r²SCAN": -0.1, "LAK": -0.13, "HSE06": -0.13}, {"member": "cell 1, O 115 (In3)", "r²SCAN": 0.01, "LAK": 0.02, "HSE06": 0.01}, {"member": "cell 1, O 120 (In4)", "r²SCAN": 0.17, "LAK": 0.16, "HSE06": 0.19}, {"member": "cell 1, O 137 (In4)", "r²SCAN": -0.07, "LAK": -0.1, "HSE06": -0.07}, {"member": "cell 1, O 148 (In3)", "r²SCAN": -0.18, "LAK": -0.16, "HSE06": -0.19}, {"member": "cell 1, O 150 (In3Zn)", "r²SCAN": 0.23, "LAK": 0.23, "HSE06": 0.24}, {"member": "cell 1, O 155 (In2Ga)", "r²SCAN": 0.56, "LAK": 0.6, "HSE06": 0.59}, {"member": "cell 1, O 96 (In4)", "r²SCAN": 0.02, "LAK": 0.02, "HSE06": 0.02}, {"member": "cell 2, O 102 (In3Ga)", "r²SCAN": 0.26, "LAK": 0.27, "HSE06": 0.26}, {"member": "cell 2, O 171 (In3Zn)", "r²SCAN": 0.19, "LAK": 0.19, "HSE06": 0.22}, {"member": "cell 2, O 172 (In2Zn)", "r²SCAN": -0.18, "LAK": -0.22, "HSE06": -0.2}, {"member": "cell 2, O 84 (In3)", "r²SCAN": -0.26, "LAK": -0.23, "HSE06": -0.26}, {"member": "cell 2, O 85 (In3Zn)", "r²SCAN": 0.63, "LAK": 0.62, "HSE06": 0.65}, {"member": "cell 2, O 87 (In3)", "r²SCAN": -0.5, "LAK": -0.52, "HSE06": -0.51}, {"member": "cell 2, O 88 (In3)", "r²SCAN": -0.65, "LAK": -0.66, "HSE06": -0.68}, {"member": "cell 2, O 99 (In4)", "r²SCAN": 0.37, "LAK": 0.41, "HSE06": 0.39}, {"member": "cell 3, O 107 (In3Ga)", "r²SCAN": 0.17, "LAK": 0.17, "HSE06": 0.18}, {"member": "cell 3, O 135 (In4)", "r²SCAN": -0.04, "LAK": -0.04, "HSE06": -0.04}, {"member": "cell 3, O 150 (In3Zn)", "r²SCAN": 0.04, "LAK": 0.04, "HSE06": 0.03}, {"member": "cell 3, O 176 (In2Zn)", "r²SCAN": -0.53, "LAK": -0.56, "HSE06": -0.57}, {"member": "cell 3, O 75 (In2Ga)", "r²SCAN": 0.03, "LAK": 0.06, "HSE06": 0.03}, {"member": "cell 3, O 78 (In3)", "r²SCAN": 0.07, "LAK": 0.07, "HSE06": 0.08}, {"member": "cell 3, O 92 (In3Ga)", "r²SCAN": 0.37, "LAK": 0.36, "HSE06": 0.39}, {"member": "cell 3, O 96 (In3Ga)", "r²SCAN": 0.09, "LAK": 0.1, "HSE06": 0.09}, {"member": "cell 4, O 115 (In4)", "r²SCAN": 0.32, "LAK": 0.32, "HSE06": 0.34}, {"member": "cell 4, O 137 (In2Ga)", "r²SCAN": 0.15, "LAK": 0.16, "HSE06": 0.14}, {"member": "cell 4, O 155 (In3)", "r²SCAN": -0.22, "LAK": -0.17, "HSE06": -0.24}, {"member": "cell 4, O 77 (In3)", "r²SCAN": -0.24, "LAK": -0.27, "HSE06": -0.24}, {"member": "cell 4, O 78 (In4)", "r²SCAN": -0.46, "LAK": -0.48, "HSE06": -0.46}, {"member": "cell 4, O 80 (In4)", "r²SCAN": -0.38, "LAK": -0.4, "HSE06": -0.38}, {"member": "cell 4, O 83 (In3)", "r²SCAN": -0.51, "LAK": -0.51, "HSE06": -0.51}, {"member": "cell 4, O 94 (In2GaZn)", "r²SCAN": 0.16, "LAK": 0.15, "HSE06": 0.16}, {"member": "cell 5, O 103 (In3)", "r²SCAN": 0.18, "LAK": 0.2, "HSE06": 0.18}, {"member": "cell 5, O 119 (In4)", "r²SCAN": 0.22, "LAK": 0.22, "HSE06": 0.23}, {"member": "cell 5, O 142 (In3)", "r²SCAN": -0.54, "LAK": -0.54, "HSE06": -0.56}, {"member": "cell 5, O 152 (In3Zn)", "r²SCAN": -0.07, "LAK": -0.1, "HSE06": -0.09}, {"member": "cell 5, O 156 (In4)", "r²SCAN": 0.26, "LAK": 0.26, "HSE06": 0.27}, {"member": "cell 5, O 161 (In4)", "r²SCAN": 0.13, "LAK": 0.12, "HSE06": 0.13}, {"member": "cell 5, O 166 (In3Ga)", "r²SCAN": 0.29, "LAK": 0.3, "HSE06": 0.29}, {"member": "cell 5, O 173 (In4)", "r²SCAN": 0.63, "LAK": 0.64, "HSE06": 0.67}, {"member": "cell 6, O 105 (In4)", "r²SCAN": -0.31, "LAK": -0.32, "HSE06": -0.34}, {"member": "cell 6, O 132 (In4)", "r²SCAN": 0.13, "LAK": 0.12, "HSE06": 0.14}, {"member": "cell 6, O 142 (In4)", "r²SCAN": 0.13, "LAK": 0.14, "HSE06": 0.13}, {"member": "cell 6, O 154 (InGa2)", "r²SCAN": 1.23, "LAK": 1.25, "HSE06": 1.26}, {"member": "cell 6, O 167 (In2Zn)", "r²SCAN": -0.05, "LAK": -0.06, "HSE06": -0.08}, {"member": "cell 6, O 75 (In3Ga)", "r²SCAN": 0.45, "LAK": 0.45, "HSE06": 0.45}, {"member": "cell 6, O 79 (In4)", "r²SCAN": 0.42, "LAK": 0.43, "HSE06": 0.43}, {"member": "cell 6, O 95 (In4)", "r²SCAN": 0.31, "LAK": 0.3, "HSE06": 0.31}, {"member": "cell 7, O 125 (In3)", "r²SCAN": -0.6, "LAK": -0.61, "HSE06": -0.63}, {"member": "cell 7, O 136 (In3)", "r²SCAN": -0.23, "LAK": -0.23, "HSE06": -0.22}, {"member": "cell 7, O 139 (In3)", "r²SCAN": -0.81, "LAK": -0.85, "HSE06": -0.84}, {"member": "cell 7, O 144 (In2Ga)", "r²SCAN": 0.19, "LAK": 0.22, "HSE06": 0.2}, {"member": "cell 7, O 151 (In4)", "r²SCAN": -0.11, "LAK": -0.12, "HSE06": -0.09}, {"member": "cell 7, O 154 (In2Ga)", "r²SCAN": 0.18, "LAK": 0.2, "HSE06": 0.18}, {"member": "cell 7, O 156 (In3Zn)", "r²SCAN": 0.31, "LAK": 0.31, "HSE06": 0.33}, {"member": "cell 7, O 99 (In4)", "r²SCAN": -0.09, "LAK": -0.08, "HSE06": -0.09}], "agreement": {"margin": 0.05, "all methods": {"on_each_member's_sign": {"agree": 50, "disagree": 0, "too_close_to_tell": 6}, "on_each_pair's_order": {"agree": 1371, "disagree": 0, "too_close_to_tell": 169}}, "LAK against r²SCAN": {"on_each_member's_sign": {"agree": 50, "disagree": 0, "too_close_to_tell": 6}, "on_each_pair's_order": {"agree": 1381, "disagree": 0, "too_close_to_tell": 159}, "mean_difference": -0.000357, "mean_absolute_difference_as_percent_of_the_mean_size": 5.0, "mean_absolute_difference_in_changes_between_members_as_percent_of_their_mean_size": 5.3}, "HSE06 against r²SCAN": {"on_each_member's_sign": {"agree": 50, "disagree": 0, "too_close_to_tell": 6}, "on_each_pair's_order": {"agree": 1390, "disagree": 0, "too_close_to_tell": 150}, "mean_difference": 0.000357, "mean_absolute_difference_as_percent_of_the_mean_size": 4.4, "mean_absolute_difference_in_changes_between_members_as_percent_of_their_mean_size": 4.8}}}, {"quantity": "the Zn 2p shift of an atom drawn at random, with the hole, in eV", "methods_and_checks": ["Plane-wave PAW DFT in VASP 6.6.1, with the potentials In_d, Ga_d_GW, Zn, O and H, at 450 eV, in a periodic amorphous cell of about 72 metal atoms, made self-consistent at the one k-point (¼, ¼, ¼). Each run begins with a rough one in PBEsol, which in a charged cell gives a BRMIX warning, as it starts from neutral atoms. Every run is a single point at a structure that r²SCAN relaxed in our DFT code, in a cell that a learned potential had quenched. r²SCAN and LAK are meta-GGAs, and HSE06 is a screened hybrid. A shift is a core electron's binding energy, as XPS sees it, less its element's mean in the perfect cell. An initial-state shift has no hole, and is that of the depth of r²SCAN's 1s level, for the metals too. A shift with the hole comes from the cost in total energy of taking an electron from one atom's O 1s, In 3d, Ga 2p or Zn 2p shell and out of the cell, while the valence electrons relax, without spin, and the atoms and the other core electrons are held. That cost less the 1s level's depth is set against its mean over eight O, or two atoms of that metal, drawn at random from the perfect cell, and the difference is added to the initial-state shift. So a cell's drawn atoms of one element have the same mean shift in every method, and the methods' agreement on the metals is partly by construction. The crystals were relaxed in r²SCAN in VASP, and then run likewise. In, Ga and Zn count as bonded to O within 2.65, 2.35 and 2.5 Å, and to H within 2.45, 2.2 and 2.25, and H to O within 1.3. An initial-state shift can have the wrong sign beside a defect: in our first 450 or so defects, r²SCAN's hole added 0.4 to 1.0 eV at a hydroxyl, and took 0.3 to 1.0 eV from a metal with trapped electrons, 0.2 ± 0.1 from a hydride's metal and 0.1 ± 0.2 from an O beside a vacancy. Beside a charged defect that was alone, with no free carriers, the shifts would be roughly 0.2 eV higher for each positive charge and lower for each negative one, which can be 100% of them, and that isn't added. The few drawn atoms leave the zero of the shifts with a hole unsure by about 0.04 eV, or 8% of a shift of 0.5 eV. In five defects' cells, a cutoff of 600 eV or four k-points moved r²SCAN's shifts by at most 0.01 eV, or 2% of their mean size. Between gases, such shifts were within about 5% of those of PySCF with all electrons, though each metal had only two or three gases. No larger cell was tried, and no second code has repeated a film. Against hydroxyls' measured O 1s shifts in eight crystalline hydroxides and oxyhydroxides, r²SCAN's were 14% (0.16 eV) off on average, mostly too small, which passes our bar of 25%. LAK's and HSE06's were 12% off. In amorphous InGaZnO₄, ZnGa₂O₄ and ZnAl₂O₄, seven separations of O 1s from a metal's line, less the same in that metal's own oxide, were 92% (0.23 eV) off in r²SCAN, which misses that bar, though the sources themselves scatter by 0.1 to 0.3 eV. The shifts of metal–metal bonds in GaSe and InSe had the right sign and were 33% too small, but are too few for a test. No shift at a vacancy or a hydride was checked."], "members": [{"member": "cell 1, Zn 69 (4 O)", "r²SCAN": -0.22, "LAK": -0.25, "HSE06": -0.23}, {"member": "cell 1, Zn 71 (5 O)", "r²SCAN": -0.2, "LAK": -0.18, "HSE06": -0.2}, {"member": "cell 2, Zn 70 (4 O)", "r²SCAN": 0.09, "LAK": 0.06, "HSE06": 0.09}, {"member": "cell 2, Zn 71 (5 O)", "r²SCAN": 0.19, "LAK": 0.22, "HSE06": 0.19}, {"member": "cell 3, Zn 67 (4 O)", "r²SCAN": 0.01, "LAK": -0.01, "HSE06": 0.0}, {"member": "cell 3, Zn 69 (4 O)", "r²SCAN": 0.42, "LAK": 0.44, "HSE06": 0.43}, {"member": "cell 4, Zn 67 (4 O)", "r²SCAN": -0.03, "LAK": -0.04, "HSE06": -0.03}, {"member": "cell 4, Zn 70 (5 O)", "r²SCAN": -0.18, "LAK": -0.16, "HSE06": -0.18}, {"member": "cell 5, Zn 67 (5 O)", "r²SCAN": -0.38, "LAK": -0.39, "HSE06": -0.38}, {"member": "cell 5, Zn 68 (5 O)", "r²SCAN": -0.24, "LAK": -0.23, "HSE06": -0.24}, {"member": "cell 6, Zn 70 (5 O)", "r²SCAN": 0.04, "LAK": 0.08, "HSE06": 0.06}, {"member": "cell 6, Zn 71 (4 O)", "r²SCAN": -0.55, "LAK": -0.59, "HSE06": -0.57}, {"member": "cell 7, Zn 68 (4 O)", "r²SCAN": 0.05, "LAK": 0.05, "HSE06": 0.04}, {"member": "cell 7, Zn 71 (4 O)", "r²SCAN": 0.33, "LAK": 0.33, "HSE06": 0.34}], "agreement": {"margin": 0.05, "all methods": {"on_each_member's_sign": {"agree": 10, "disagree": 0, "too_close_to_tell": 4}, "on_each_pair's_order": {"agree": 80, "disagree": 0, "too_close_to_tell": 11}}, "LAK against r²SCAN": {"on_each_member's_sign": {"agree": 10, "disagree": 0, "too_close_to_tell": 4}, "on_each_pair's_order": {"agree": 80, "disagree": 0, "too_close_to_tell": 11}, "mean_difference": 0.0, "mean_absolute_difference_as_percent_of_the_mean_size": 9.6, "mean_absolute_difference_in_changes_between_members_as_percent_of_their_mean_size": 9.3}, "HSE06 against r²SCAN": {"on_each_member's_sign": {"agree": 10, "disagree": 0, "too_close_to_tell": 4}, "on_each_pair's_order": {"agree": 80, "disagree": 0, "too_close_to_tell": 11}, "mean_difference": -0.000714, "mean_absolute_difference_as_percent_of_the_mean_size": 3.1, "mean_absolute_difference_in_changes_between_members_as_percent_of_their_mean_size": 3.5}}}]}